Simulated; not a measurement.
{"formula": "Ba4Zn3Al", "space_group": "Pmm2", "property": "surface energy and work function", "of": {"face": "(0 0 1)", "terminations": ["Ba, with Zn at 1.27 Å and Zn at 2.11 Å beneath it as cut", "Ba, with Zn at 1.27 Å and Al at 2.16 Å beneath it as cut"]}, "method": {"name": "r²SCAN on a slab", "program": "dft", "known_error": "In our r²SCAN tests, work functions were 0.2 eV too low on average and up to 0.7 (37 faces of 16 crystals), and five elements' mean surface energies within 21% of measurement; compounds' are untested."}, "notes": ["Those differ slightly, which adds to the error of any difference between the runs, and can by itself fail a check.", "The surface stress is rough: in our test on one face of a metal, it went from 0.8 to 1.9 N/m with the mesh and the thickness.", "The slab's two sides differ, so its energy and stress are their means, and any pair of numbers is in the order of the terminations.", "The slab is bare and stoichiometric. A learned potential (PET-OMat) chose its cut and starting positions, from which r²SCAN relaxed it, with its middle held. A reconstruction may have been missed, and no other thickness was tried."], "caution": "Some of these results are doubtful; see the notes after them.", "structure": {"cell": {"a": 4.672, "b": 5.423, "c": 11.156}, "sites": [["Ba", "1a", 0, 0, 0], ["Ba", "1b", 0, 0.5, 0.4967], ["Ba", "1c", 0.5, 0, 0.3064], ["Ba", "1d", 0.5, 0.5, 0.7954], ["Zn", "1a", 0, 0, 0.6854], ["Zn", "1b", 0, 0.5, 0.1924], ["Zn", "1c", 0.5, 0, 0.6108], ["Al", "1d", 0.5, 0.5, 0.1124]], "relaxed_in": "r²SCAN", "starting_structure": "a calculated one from the Alexandria database", "slab": {"atoms": 8, "thickness_A": 11.2, "surface_cell": {"a": 4.67, "b": 5.42, "gamma": 90.0}}}, "values": {"mean_surface_energy_J_per_m2": 0.36, "work_function_eV": [1.93, 1.92], "mean_tensile_surface_stress_averaged_over_directions_N_per_m": 0.8, "outer_atoms_move_out_from_slab_middle_A": [{"Ba": 0.01}, {"Ba": 0.0}]}, "ground_state": {"method": "r²SCAN", "program": "dft", "energy_above_hull_meV_per_atom": 11, "magnetic_order": "none"}, "notes_on_the_results": {"notes": ["The atoms of so soft a crystal can stay where the learned potential left them, with forces under the limit, so the outer atoms' moves are unsure.", "The cut breaks 15.8 Ba–Ba (4.16 Å) and 7.9 Ba–Zn (3.39 to 3.40 Å) bonds per nm², for the two new faces together.", "Another cut of this face gives 0.36 J/m², as the mean of its two sides."]}, "run_times": {"this_property": ["The learned potential PET-OMat, first guess at the structure, which DFT may not use (8 atoms): 10 s on 4 vCPUs (AMD EPYC).", "The learned potential PET-OMat, screening and relaxations of candidate slabs, 3 runs (at most 112 atoms): from 25 s (1 face) to 2.3 min (12 faces) on 16 vCPUs, summing to 3.9 min.", "r²SCAN relaxation in a fixed cell, 2 runs (8 atoms, 56 k-points, cell with vacuum, 4 steps): 2.3 to 2.4 min each on 4 vCPUs (AMD EPYC).", "r²SCAN single point, 2 runs (8 atoms, 120 k-points, cell with vacuum): 75 to 86 s each on 4 vCPUs (Intel Xeon).", "r²SCAN single point (8 atoms, 720 k-points): 22 s on 16 vCPUs (AMD EPYC).", "r²SCAN single point (8 atoms, 840 k-points): 1.9 min on 4 vCPUs (Intel Xeon 6975P-C).", "r²SCAN relaxation in a fixed cell, 3 runs (24 atoms, cell with vacuum): from 22 s (24 k-points, 4 steps) to 1.9 min (32 k-points, 6 steps) on 16 vCPUs, summing to 3.4 min.", "r²SCAN single point, 4 runs: from 20 s (8 atoms, 720 k-points) to 80 s (24 atoms, 60 k-points, cell with vacuum) on 16 vCPUs, summing to 2.6 min.", "Together these used 3.4 vCPU-hours.", "These runs were for 5 cuts of its faces together."]}}